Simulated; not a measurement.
{"material": "Pmc2₁ ScAlN₂(010) on Im-3m Nb(100), which rearranged", "what": "A dielectric film's permittivity, and the inverse capacitance of its ideal interface, calculated in r²SCAN+rVV10", "check_against_measurements": "The interface capacitance from this method failed its check against measurements, so it is only an ideal, abrupt interface's and shouldn't be taken for a real device's. On six measured capacitors it did worse than guessing, being about 60 m²/F too low for two of amorphous Al₂O₃, for which sapphire stood in, and from 7 too low to 9 too high for the others. The permittivities were far better than guessing, but also missed the bars that were set beforehand: the static one through a few crystals with soft modes, and the electronic one narrowly.", "cell": {"method": "Both lattices are from r²SCAN+rVV10 in VASP, and the electrode is strained to fit the film. This is the pair's smallest fit, whose faces needn't be those that would grow. The learned potential PET-MAD, with D3's dispersion, relaxed 32 placings and chose the endings and how the two lie. r²SCAN+rVV10 in our DFT code then relaxed the stack to 0.01 eV/Å, within any symmetry that it nearly had, and with the electrode's last 3 Å held where that potential left it. The DFT runs have no spin. It wasn't searched for unstable modes, and nothing tests whether the two would react.", "film": {"bulk_lattice_lengths_A": [3.322, 5.916, 4.934], "atoms": 64, "thickness_between_outer_atoms_A": 21.5, "plane_at_the_interface_before_relaxing": "2 N and 2 Sc"}, "electrode": {"bulk_lattice_lengths_A": [3.294, 3.294, 3.294], "atoms": 18, "thickness_between_outer_atoms_A": 8.3, "plane_at_the_interface_before_relaxing": "3 Nb", "strain_in_the_plane": "+0.8% and −0.1%"}, "shortest_distance_across": "2.08 Å, from the electrode's Nb to the film's N"}, "warnings": ["The film is one ordered cell that stands in for an alloy, and its face is named on that cell's axes.", "Some of these results are doubtful; see the notes after them."], "with_frozen_ions": {"method": "r²SCAN+rVV10, with electrons and then holes drawn in by a charged sheet over the film. The ions are frozen.", "program": "our DFT code", "no_value": "The gate changed the filling of the film's own levels by more than our limit, which is 2% of the added carriers, with both electrons and holes. That says nothing of a real stack's leakage, since this functional's gaps are too narrow and the levels may belong to the film's cut faces."}, "bulk_crystal": {"method": "The dielectric response of the film's bulk crystal in r²SCAN+rVV10, along the film's normal, at 0 K and in a fixed cell", "program": "our DFT code", "known_error": "Against measurements, the electronic value was 5% too high on average (41 crystals). The static one was a median of 5% off (43), but up to 60% too high where a mode is soft, and over three times too high in rutile.", "pressure_at_this_lattice_GPa": -0.7, "static_permittivity": 9.84, "electronic_permittivity": 5.24}, "structure": {"about": "As relaxed above. The first 64 atoms are the film's.", "cell_in_the_plane_A": [[3.322, 0.0], [0.0, 9.868]], "symbols": "Sc N Al N N Al N Sc Sc N Al N N Al N Sc Sc N Al N N Al N Sc Sc N Al N N Al N Sc Sc N Al N N Al N Sc Sc N Al N N Al N Sc Sc N Al N N Al N Sc Sc N Al N N Al N Sc Nb Nb Nb Nb Nb Nb Nb Nb Nb Nb Nb Nb Nb Nb Nb Nb Nb Nb", "positions_A": "2.79 9.89 37.79; 2.79 2.92 37.74; 1.13 2.47 36.91; 1.13 0.55 36.77; 1.13 3.01 35.09; 1.13 4.89 34.97; 2.79 0.36 34.06; 2.79 2.52 34.02; -0.53 0.05 31.95; -0.53 2.83 31.90; 1.13 2.43 30.97; 1.13 0.55 30.86; 1.13 3.01 29.20; 1.13 4.89 29.09; -0.53 0.36 28.16; -0.53 2.52 28.11; -0.53 0.05 26.04; -0.53 2.83 26.00; 1.13 2.43 25.07; 1.13 0.55 24.96; 1.13 3.01 23.30; 1.13 4.89 23.19; -0.53 0.37 22.25; -0.53 2.52 22.21; 2.78 0.06 20.14; -0.53 2.84 20.10; 1.13 2.45 19.17; 1.12 0.56 19.05; 1.14 3.03 17.39; 1.10 4.92 17.25; 2.77 0.28 16.34; -0.50 2.50 16.29; 2.79 4.95 37.79; 2.79 7.85 37.74; 1.13 7.41 36.91; 1.13 5.48 36.77; 1.13 7.95 35.09; 1.13 9.82 34.97; 2.79 5.30 34.06; 2.79 7.46 34.02; -0.53 4.99 31.95; -0.53 7.77 31.90; 1.13 7.36 30.97; 1.13 5.48 30.86; 1.13 7.95 29.20; 1.13 9.83 29.09; -0.53 5.30 28.16; -0.53 7.45 28.12; -0.53 4.99 26.05; -0.53 7.76 26.00; 1.13 7.36 25.07; 1.13 5.48 24.96; 1.13 7.95 23.30; 1.13 9.83 23.18; -0.53 5.29 22.26; -0.53 7.45 22.22; 2.78 4.99 20.14; -0.53 7.76 20.11; 1.13 7.35 19.19; 1.12 5.47 19.04; 1.15 7.94 17.44; 1.11 9.81 17.30; 2.76 5.38 16.33; -0.49 7.59 16.30; 0.56 1.06 6.00; 2.22 2.71 7.46; 0.54 1.02 9.05; 2.14 2.71 10.62; 0.47 1.02 12.22; 1.75 2.73 13.65; 0.56 7.64 6.00; 2.22 9.29 7.46; 0.58 7.64 9.17; 2.21 9.18 10.92; 0.59 7.64 12.96; 2.38 9.83 14.27; 0.56 4.35 6.00; 2.22 6.00 7.46; 0.55 4.39 9.05; 2.23 6.10 10.91; 0.48 4.40 12.19; 2.40 5.44 14.28"}, "notes_on_the_results": {"warnings": ["The electrode's bonds have changed by 0.17 Å rms since it was joined, so it may no longer have the named structure."]}, "run_times": ["structure search with the learned potential PET-MAD and D3 (82 atoms): 166 s on 16 vCPUs (AMD EPYC).", "r²SCAN+rVV10 relaxation of the stack in our DFT code (82 atoms): 444 s on 16 vCPUs (AMD EPYC).", "r²SCAN+rVV10 gating of the stack with frozen ions in our DFT code, 2 runs (82 atoms): 419 to 530 s each on 16 vCPUs (AMD EPYC).", "r²SCAN+rVV10 dielectric response of the bulk crystal in our DFT code (8 atoms): 21 s on 16 vCPUs (AMD EPYC)."]}